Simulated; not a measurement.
{"capacitor": "A film of wurtzite ZnO (0001), 8 cation planes thick, at the polar bulk's lattice, between N-ended VN(111) electrodes", "model": "It's a periodic stack at 0 K, which starts as one domain with abrupt, coherent interfaces, though the search may move their outermost anions. One slab of the electrode joins the film's top to the next image's bottom, which shorts the capacitor. The cell's area is 27.1 Å², each plane has 3 of the film's cations, and the electrodes are strained onto it. Unless a change is named, the film starts stoichiometric, in whole bilayers. Polarisation is counted from the flat, layered form's, so it points to the metal-polar face.", "method": "Plane-wave PAW DFT in VASP 6.6.1 at 520 eV, with 6 irreducible k-points, Gaussian smearing of 0.15 eV and no spin. For each face the learned potential PET-MAD proposed structures, from a basin-hopping search of the registry and the outermost atoms' places, at one orientation of the electrode. Where it found several low ones, they were ranked by three DFT steps each, in a film of 6 cation planes whose middle was held as in the bulk. The whole stack's atoms and its third cell vector were then relaxed in r²SCAN+rVV10, with PET-MAD proposing the steps. Every other method is a single point on that structure. A barrier is the distance from the Fermi level to the film's band edge, extrapolated to its outermost cations along the straight line of the electrostatic potential at its middle's atoms, whose slope is the field. In a polar (001) fluorite that line is fitted with a tail from each face, which falls to 31% a plane, so its field is the one that the middle would have without the faces' distortions. r²SCAN+rVV10's edges are those of a crystal that repeats the film's middle, on a Γ-centred mesh and without spin–orbit coupling. Each other method's edges are those, moved by its difference from r²SCAN+rVV10 in the bulk. r²SCAN+rVV10, PBEsol, LDA and RPBE, whose gaps are too small, are each self-consistent in the whole stack. The values with HSE06's edges keep r²SCAN+rVV10's potential and Fermi level in the stack. The polarisation is the Berry phase of the crystal that repeats the middle, and the displacement field adds the electrons' response to the film's field, by PBEsol's optical permittivity. A layer's offset is null where it lacks a fifth or more of the bulk's anions. A contact is a pair within 1.2 times the sum of its covalent radii, and isn't a bond where anions lie between two metals.", "known_errors": "These ideal interfaces miss our marks against measured ones, which are rough, oxidised and full of defects. Our 52 barriers with HSE06's edges are a mean of 0.6 eV (28%) off, counting three that we couldn't calculate as wholly wrong, and their changes between electrodes 0.47 eV (94%), with 71% of signs right. In GaN the Fermi level always came out too near the valence band, by up to 1.2 eV. In our own tests, HSE06 in the whole stack differed from its edges alone by a mean of 0.15 eV, and by up to 0.7 (25%). An electrode twice as thick moved two stacks' barriers by up to 0.07 eV (3%), and Quantum ESPRESSO matched VASP's PBEsol barriers to a mean of 0.01 eV (under 1%). The barriers' changes on switching also miss our mark. Eight are a mean of 0.7 eV (130%) from measured ones, which is worse than guessing no change. SrRuO₃'s screening length on BaTiO₃ is 2.1 and 3.4 times two measured ones. An electrode twice as thick moved two stacks' changes by 0.05 eV (14 and 10%). Faces of nearly the same energy can have very different barriers, and the search can miss a lower one. Between HfO₂, Hf₀.₅Zr₀.₅O₂ and ZrO₂ on one electrode, beyond the usual shift between those films, 30% of the barriers differed by over 0.25 eV (14% of their mean), and the worst by 2.5 eV, which can reverse the change on switching. So such a difference may come from the face that was found, and not from the film or electrode.", "numerical_checks": "The relaxation took 27 DFT points, and left a largest force of 0.029 eV/Å. A single point with spin ended with moments of up to 0.87 µB, on V, and an energy 0.095 eV a cell lower. A finer k-mesh moves PBEsol's barriers by up to 0.005 eV (0.8% of its gap), and the voltage across the film from -0.694 to -0.693 V (by 0%). Spin moves r²SCAN+rVV10's barriers by up to 0.059 eV (5.0% of its gap), and the voltage across the film from -0.742 to -0.698 V (by 6%).", "doubts": ["Some of these results are doubtful; see the notes after them."], "the_film's_bulk": {"lattice": "stress-free", "atoms_in_its_cell": 4, "that_cell's_r²SCAN+rVV10_edges_A": [3.227, 3.227, 5.199], "angles_deg": [90.0, 90.0, 120.0], "gaps_eV": {"r²SCAN+rVV10": 1.19, "PBEsol": 0.71, "LDA": 0.76, "RPBE": 0.91, "HSE06": 2.55}, "the_polar_phase's_r²SCAN+rVV10_polarisation_across_the_film_uC_per_cm2": 85.2, "its_PBEsol_optical_permittivity": 4.97}, "the_electrodes": {"crystal": "rock-salt VN", "face": "N-ended VN(111)", "r²SCAN+rVV10_bulk_a_b_c_A": [4.097, 4.097, 4.097], "principal_strains_to_fit_the_film_percent": [-3.5, -3.5], "atomic_planes": 9, "atoms_in_its_first_plane": {"N": 4}}, "on_switching": {"about": "The downward state is the upward one inverted. Each polarity has its own lowest interfaces, so these include any change in their bonding or registry, which a real electrode may not follow. The effective screening length is ε₀ times the barrier's change over the displacement field's, and is negative where that bonding outweighs the imperfect screening.", "either_electrode": {"electron_barrier_with_the_polarisation_pointing_away_less_towards_it_eV": {"r²SCAN+rVV10": 0.74, "PBEsol": 0.69, "LDA": 0.7, "RPBE": 0.71, "the_methods_agree_in_sign": "yes", "PBEsol_on_a_finer_k-mesh": 0.69, "r²SCAN+rVV10_with_spin": 0.7}, "r²SCAN+rVV10_effective_screening_length_A": 0.041}}, "polarised_upwards": {"outcome": "It stays polar, with 97% of the bulk's polarisation across its middle.", "between_the_outermost_cation_planes_A": 18.17, "barriers_at_the_bottom_and_top_eV": {"HSE06's edges on r²SCAN+rVV10's line-up": {"for_electrons": [1.54, 0.8], "for_holes": [1.02, 1.76]}, "r²SCAN+rVV10": {"for_electrons": [1.1, 0.35], "for_holes": [0.1, 0.84]}, "PBEsol": {"for_electrons": [0.67, -0.02], "for_holes": [0.04, 0.74]}, "LDA": {"for_electrons": [0.7, 0.0], "for_holes": [0.06, 0.76]}, "RPBE": {"for_electrons": [0.88, 0.18], "for_holes": [0.04, 0.74]}, "PBEsol_on_a_finer_k-mesh": {"for_electrons": [0.68, -0.02], "for_holes": [0.04, 0.73]}, "r²SCAN+rVV10_with_spin": {"for_electrons": [1.11, 0.41], "for_holes": [0.08, 0.78]}}, "upward_field_in_the_film_MV_per_cm": {"r²SCAN+rVV10": -4.1, "PBEsol": -3.8, "LDA": -3.9, "RPBE": -3.9}, "r²SCAN+rVV10_in_the_middle": {"upward_polarisation_of_its_structure_at_no_field_uC_per_cm2": 82.7, "upward_displacement_field_uC_per_cm2": 80.9, "strain_across_the_film_percent": -0.3}, "r²SCAN+rVV10_cation_planes_from_the_bottom": {"height_A": [0.0, 2.59, 5.18, 7.77, 10.36, 12.95, 15.53, 18.17], "cations'_offset_above_their_layer's_anions_A": [0.61, 0.6, 0.6, 0.6, 0.61, 0.6, 0.6, 0.65], "that_offset_in_the_bulk_A": [0.63, 0.63, 0.63, 0.63, 0.63, 0.63, 0.63, 0.63], "states_at_the_Fermi_level_per_eV_and_cation": [0.0087, 0.0019, 0.00068, 0.00019, 0.00012, 0.00054, 0.0038, 0.021], "cations'_mean_Bader_charge_e": [1.27, 1.27, 1.27, 1.27, 1.27, 1.27, 1.27, 1.28]}, "r²SCAN+rVV10_interfaces": {"bottom": {"outermost_cations_to_the_electrode's_first_plane_A": 3.24, "that_plane's_buckling_A": 0.11, "outermost_non-metals'_heights_beyond_those_cations_A": {"O": [0.54, 0.56, 0.73]}, "contacts_from_the_film_to_the_electrode": [{"pair": "O–V", "per_nm2": 3.7, "shortest_and_mean_A": [1.76, 1.76]}, {"pair": "Zn–V", "per_nm2": 11.1, "shortest_and_mean_A": [3.18, 3.2]}], "Bader_charge_of_the_electrode's_nearer_half_e_per_nm2": 2.32, "outermost_non-metals'_mean_Bader_charges_e": {"O": -1.19}, "search": "PET-MAD relaxed 192 structures, and DFT tried 4. In J/m² over the chosen one they had 0.00, 0.07, 0.05, 0.47 in r²SCAN+rVV10, roughly, and 0.00, 0.02, 0.09, 0.13 on PET-MAD."}, "top": {"outermost_cations_to_the_electrode's_first_plane_A": 1.93, "that_plane's_buckling_A": 0.02, "outermost_non-metals'_heights_beyond_those_cations_A": {"O": [-0.66, -0.65, -0.64]}, "contacts_from_the_film_to_the_electrode": [{"pair": "Zn–N", "per_nm2": 11.1, "shortest_and_mean_A": [2.07, 2.13]}, {"pair": "Zn–V", "per_nm2": 11.1, "shortest_and_mean_A": [2.86, 3.08]}], "Bader_charge_of_the_electrode's_nearer_half_e_per_nm2": -3.63, "outermost_non-metals'_mean_Bader_charges_e": {"O": -1.24}, "search": "PET-MAD relaxed 192 structures, and DFT tried 4. In J/m² over the chosen one they had 0.00, 0.06, 0.16, 0.16 in r²SCAN+rVV10, roughly, and 0.00, 0.01, 0.03, 0.06 on PET-MAD."}}, "r²SCAN+rVV10_structure": {"formula": "O24Zn24N20V16", "cell_A": [[0.0, 5.59, 0.0], [-4.841, 2.795, 0.0], [2.437, -0.339, 32.785]], "atoms_x_y_z_A": "V -0.03 3.74 -6.87; V -2.43 2.21 -6.64; V -0.19 0.94 -6.64; V -2.39 5.25 -6.62; N -0.78 2.35 -5.55; N -3.24 3.74 -5.53; N -0.75 5.12 -5.53; N -3.31 6.58 -5.52; V -1.53 3.74 -4.49; V -3.88 5.19 -4.23; V -4.00 2.35 -3.97; N -4.82 6.56 -3.28; N -2.39 5.13 -3.28; N -2.37 2.40 -3.20; N -4.81 3.80 -3.18; V -1.60 0.96 -2.49; O -1.60 0.94 -0.73; O -4.83 6.53 -0.56; O -3.22 3.74 -0.54; Zn -4.71 2.74 0.00; Zn -1.60 2.94 0.00; Zn -3.34 5.53 0.00; O 0.00 0.01 1.98; O -1.60 2.79 1.98; O -3.20 5.61 1.98; Zn -3.22 3.73 2.57; Zn -4.83 6.53 2.58; Zn -1.60 0.94 2.61; O -3.21 3.73 4.56; O -4.82 6.53 4.57; O -1.59 0.94 4.59; Zn -4.81 2.80 5.18; Zn -1.59 2.80 5.18; Zn -3.21 5.59 5.18; O -4.80 2.80 7.16; O -1.58 2.80 7.16; O -3.19 5.59 7.16; Zn -1.57 0.93 7.76; Zn -3.19 3.73 7.77; Zn -4.80 6.52 7.77; O -1.58 0.94 9.75; O -4.81 6.53 9.75; O -3.20 3.73 9.76; Zn -4.81 2.80 10.36; Zn -1.58 2.80 10.36; Zn -3.20 5.60 10.36; O -4.81 2.79 12.34; O -1.58 2.80 12.34; O -3.20 5.60 12.34; Zn -3.19 3.73 12.94; Zn -1.58 0.93 12.95; Zn -4.81 6.52 12.96; O -3.20 3.73 14.92; O -1.58 0.92 14.93; O -4.82 6.51 14.94; Zn -4.80 2.79 15.53; Zn -1.60 2.79 15.53; Zn -3.19 5.58 15.54; O -4.78 2.78 17.51; O -1.63 2.77 17.52; O -3.19 5.60 17.52; Zn -0.01 3.71 18.09; Zn -1.55 0.91 18.18; Zn -3.21 3.73 18.23; N -3.21 2.06 20.08; N -0.80 3.45 20.10; N -0.83 0.66 20.10; N -3.22 4.77 20.10; V -4.00 6.24 20.80; V -1.61 4.88 21.16; V -4.09 3.42 21.22; V -1.59 2.03 21.24; N -2.49 6.24 22.29; N -4.79 7.60 22.37; N -4.82 4.85 22.43; N -2.40 3.44 22.47; V -0.90 0.60 23.55; V -3.14 4.94 23.57; V -3.16 1.92 23.60; V -0.66 3.55 23.64; N -4.02 3.42 24.76; N -1.57 2.05 24.83; N -1.58 4.78 24.87; N -4.06 6.21 24.90"}}, "notes_on_the_results": {"doubts": ["In this stack, the bottom electrode's plane 2, counted from the film, rearranged, with atoms 0.8 Å (rms) from its crystal's sites.", "In this stack, in r²SCAN+rVV10 a band edge at a face is within 0.3 eV of the Fermi level or past it, so carriers may spill into the film and screen it more than they would with the true gap."]}, "run_times": ["r²SCAN+rVV10 relaxation of the film's bulk crystal in VASP (4 atoms): 208 s on 32 vCPUs (AMD EPYC).", "r²SCAN+rVV10, PBEsol, LDA, RPBE, TASK band edges of the film's bulk crystal in VASP (4 atoms): 60 s on 32 vCPUs (AMD EPYC).", "HSE06 band edges of the film's bulk crystal in VASP (4 atoms): 144 s on 32 vCPUs (AMD EPYC).", "r²SCAN+rVV10 Berry phases and PBEsol optical permittivity of the film's bulk crystal in VASP (4 atoms): 251 s on 32 vCPUs (AMD EPYC).", "r²SCAN+rVV10 relaxation of an electrode's bulk crystal in VASP (8 atoms): 736 s on 16 vCPUs (AMD EPYC).", "search for an interface's structure with the learned potential PET-MAD, 2 runs (60 atoms): 314 to 325 s each on 32 vCPUs (AMD EPYC).", "first relaxation of a capacitor with the learned potential PET-MAD, 8 runs (72 to 84 atoms): 12 to 19 s each on 8 vCPUs (AMD EPYC, Intel Xeon).", "r²SCAN+rVV10 relaxation of a capacitor in VASP, with steps from PET-MAD, 10 runs (72 to 84 atoms): 1,957 to 11,567 s each on 32 vCPUs (AMD EPYC, Intel Xeon).", "r²SCAN+rVV10 single point of a capacitor in VASP, with Bader charges by critic2 (84 atoms): 1,025 s on 32 vCPUs (AMD EPYC).", "PBEsol, LDA, RPBE single points of a capacitor in VASP (84 atoms): 1,006 s on 32 vCPUs (Intel Xeon).", "PBEsol single point of a capacitor in VASP (84 atoms): 1,414 s on 32 vCPUs (Intel Xeon).", "r²SCAN+rVV10 single point of a capacitor with spin in VASP (84 atoms): 3,103 s on 32 vCPUs (AMD EPYC).", "r²SCAN+rVV10 band edges and Berry phase of a crystal that repeats the film's middle in VASP (4 atoms): 38 s on 32 vCPUs (AMD EPYC)."]}